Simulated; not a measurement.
{"formula": "BiSiF7", "space_group": "P2_1", "property": "electric field gradients and quadrupole couplings", "method": {"name": "r²SCAN", "program": "dft", "known_error": "In our tests on 74 crystals, 83 quadrupole couplings of various elements lay typically 10% from the measured ones, and within 25% four times in five, though small ones can be far off."}, "notes": ["The gradients are for atoms at rest. Vzz is the tensor's principal value of largest size. A coupling is the size of eQVzz/h, for the isotope's tabulated quadrupole moment Q (Stone, IAEA, INDC(NDS)-0833, 2021, and for Bi arXiv:2503.19488). A site's number counts its element's sites in the structure's order. The gradients are calculated with harder PAW data than usual, which can change the gradients at elements other than Bi by about a tenth.", "Spin–orbit coupling is left out, which can move the gradients at and beside Bi. In our tests it moved some heavy elements' by next to nothing, and Bi's in Bi₂Se₃ by over half.", "The remaining notes are on the crystal's structure and ground state.", "Without spin–orbit coupling, the gap in r²SCAN of a compound of Pb, Bi or Po can be far wider than the real one, as it is in PbTe and Bi₂Te₃.", "With spin–orbit coupling a gap in r²SCAN is usually too narrow, so it needn't be nearer the real one than the gap without."], "caution": "Some of these results are doubtful; see the notes after them.", "structure": {"cell": {"a": 5.915, "b": 5.185, "c": 7.864, "beta": 100.4}, "sites": [["Bi", "2a", 0.1689, 0, 0.1841], ["Si", "2a", 0.2996, 0.0233, 0.7174], ["F", "2a", 0.0681, 0.8357, 0.7176], ["F", "2a", 0.1031, 0.6301, 0.0387], ["F", "2a", 0.127, 0.2921, 0.7105], ["F", "2a", 0.2535, 0.0156, 0.5013], ["F", "2a", 0.3488, 0.0452, 0.9386], ["F", "2a", 0.4739, 0.7227, 0.2852], ["F", "2a", 0.4752, 0.7674, 0.732]], "relaxed_in": "r²SCAN", "starting_structure": "a guess, made by putting other elements into another crystal's structure, and relaxing or resizing it with learned potentials"}, "values": {"sites": {"Bi": {"Vzz_1e21_V_per_m2": -15.9, "asymmetry": 0.99, "isotope": "209Bi", "quadrupole_coupling_size_MHz": 162, "highest_NQR_line_MHz": 24.8}, "Si": {"Vzz_1e21_V_per_m2": 0.25, "asymmetry": 0.27}, "F1": {"Vzz_1e21_V_per_m2": 14.5, "asymmetry": 0.06}, "F2": {"Vzz_1e21_V_per_m2": 10.1, "asymmetry": 0.55}, "F3": {"Vzz_1e21_V_per_m2": 14.6, "asymmetry": 0.09}, "F4": {"Vzz_1e21_V_per_m2": 15.0, "asymmetry": 0.05}, "F5": {"Vzz_1e21_V_per_m2": 14.0, "asymmetry": 0.13}, "F6": {"Vzz_1e21_V_per_m2": 14.9, "asymmetry": 0.09}, "F7": {"Vzz_1e21_V_per_m2": 14.2, "asymmetry": 0.07}}}, "ground_state": {"method": "r²SCAN", "program": "dft", "energy_above_hull_meV_per_atom": 0, "magnetic_order": "none"}, "notes_on_the_results": {"notes": ["By Löwdin's projections, Bi's p orbital along the axis of Vzz holds 0.40 electrons, and the two across it 0.37 each on average. These counts move charge from anions to cations, so they compare only between sites with like neighbours, and to about 0.03 electron. In our tests an imbalance of under 0.2 electron followed the gradient poorly.", "Where the asymmetry is near 1, Vzz's sign and axis say little."]}, "run_times": {"this_property": ["r²SCAN single point with electric field gradients (18 atoms, 160 k-points, 800 eV cutoff): 23 s on 16 vCPUs (AMD EPYC).", "r²SCAN single point (18 atoms, 160 k-points): 12 s on 16 vCPUs (AMD EPYC).", "Together these used 9.3 vCPU-minutes."]}}